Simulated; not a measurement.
{"material": "monolayer MoSe₂ on Ti₃C₂Cl₂", "family": "contacts to monolayer semiconductors", "design": {"channel": "MoSe2", "contact": "Ti3C2Cl2", "face": null}, "system": "monolayer MoSe₂ on Ti₃C₂Cl₂", "channel": "MoSe₂", "contact": "Ti₃C₂Cl₂", "contact_structure": "chlorine-ended MXene", "contact_face": "(0001)", "method": "One unstrained sheet on a slab of the contact, relaxed in r²SCAN+rVV10 by our DFT code, with 0.1 eV of Gaussian smearing, from a structure that the learned potential PET-MAD had chosen and relaxed. The free sheet's HSE06 band edges, with spin–orbit shifts from r²SCAN in VASP, are placed by the electrostatic potential at the sheet's innermost atoms. The values are the cells' weighted mean.", "check_against_measurements": {"summary": "Against published spectra of 18 monolayers on clean conductors (such as those of Bruix et al.), hole barriers were 0.20 eV off (root mean square, and 0.64 at worst), and the change from one channel to another 0.13 eV off, while three monolayer transistors' electron barriers (Xing et al. and Liu et al.) were 0.16 to 0.63 eV under the calculated ones. The change from one contact to another is much less sure: in those spectra it was 0.23 eV off, no better than predicting no change (0.20), and in devices, mostly of thicker flakes that were calculated as one sheet, it was 0.34 eV off against 0.42, a gain that rests on one laboratory's series, with only 5 of 14 large calculated changes measured at half their size or more. One more measured contact gave no result, as its relaxation didn't settle. A later comparison, with one spectrum each of MoSSe, WSSe, PtTe₂, phosphorene, arsenene and PbI₂ (such as that of Sakano et al.), was worse: their hole barriers were 0.38 eV off (0.73 for phosphorene), and a change of channel 0.41 eV, against 0.73 for predicting none. Beyond those, only the dichalcogenides of Mo and W, PtSe₂, InSe and GaSe were compared. The other properties, the metallic compounds and most of the other contacts weren't.", "properties": {"electron barrier": {"bar": "missed, with an error of 0.23 eV in a change of contact in spectra, against 0.20 for predicting no change, though it met the bar in devices and, over all the spectra, for a change of channel", "least_change_taken_as_resolved": "0.45 eV"}, "hole barrier": {"bar": "missed, with an error of 0.23 eV in a change of contact in spectra, against 0.20 for predicting no change, though it met the bar in devices and, over all the spectra, for a change of channel", "least_change_taken_as_resolved": "0.45 eV"}}, "failed": {"a barrier's change between two contacts, against spectra": "an error in a change of 0.23 eV, against a bar of 0.40 and 0.20 for predicting no change, though it beat that against devices"}}, "limits": "This is an ideal, clean and static contact to an undoped sheet, unlike a metal that is evaporated straight onto one. The free sheet's edges are moved rigidly, which leaves out the contact's screening of the gap and the mixing of their states. Barriers read from transistors can be far lower. Only pure Fe, Co and Ni have spin, and no charge density wave is looked for, though a contact's free top layer can relax into one. The sheet can shift one thin slab's work function by up to about 0.3 eV.", "definitions": "The electron barrier is the sheet's conduction edge less the Fermi level, and the hole barrier the Fermi level less its valence edge. The spacing is between the two facing planes of atoms. The work of separation parts the two without letting either relax.", "free_sheet": {"structure": "2H", "lattice_A": [3.304, 3.304], "ionisation_energy_eV": 5.622, "electron_affinity_eV": 3.817}, "values": {"electron_barrier_eV": 0.81, "hole_barrier_eV": 0.996, "work_function_of_slab_underside_eV": 4.531, "vacuum_level_change_on_adding_sheet_eV": 0.1, "rigid_work_of_separation_J_per_m2": 0.271, "spacing_between_outer_planes_A": 3.447}, "cells": [{"contact_thickness": "1 layer", "contact_strains": [0.0003, 0.0003], "area_A2": 113.42, "weight": 1, "values": {"electron_barrier_eV": 0.81, "hole_barrier_eV": 0.996, "work_function_of_slab_underside_eV": 4.531, "vacuum_level_change_on_adding_sheet_eV": 0.1, "rigid_work_of_separation_J_per_m2": 0.271, "spacing_between_outer_planes_A": 3.447}, "largest_force_eV_per_A": 0.004, "structure_from_learned_potential": {"cell_A": [[0.0, 11.444, 0.0], [-9.911, -5.722, 0.0], [0.0, 0.0, 28.853]], "symbols": ["Mo", "Se", "Se", "Mo", "Se", "Se", "Mo", "Se", "Se", "Mo", "Se", "Se", "Mo", "Se", "Se", "Mo", "Se", "Se", "Mo", "Se", "Se", "Mo", "Se", "Se", "Mo", "Se", "Se", "Mo", "Se", "Se", "Mo", "Se", "Se", "Mo", "Se", "Se", "Cl", "Cl", "Cl", "Cl", "Cl", "Cl", "Cl", "Cl", "Cl", "Cl", "Cl", "Cl", "Cl", "Ti", "Ti", "Ti", "Ti", "Ti", "Ti", "Ti", "Ti", "Ti", "Ti", "Ti", "Ti", "Ti", "C", "C", "C", "C", "C", "C", "C", "C", "C", "C", "C", "C", "C", "Ti", "Ti", "Ti", "Ti", "Ti", "Ti", "Ti", "Ti", "Ti", "Ti", "Ti", "Ti", "Ti", "C", "C", "C", "C", "C", "C", "C", "C", "C", "C", "C", "C", "C", "Ti", "Ti", "Ti", "Ti", "Ti", "Ti", "Ti", "Ti", "Ti", "Ti", "Ti", "Ti", "Ti", "Cl", "Cl", "Cl", "Cl", "Cl", "Cl", "Cl", "Cl", "Cl", "Cl", "Cl", "Cl", "Cl"], "positions_A": [[-10.002, 4.481, 20.198], [-10.004, 6.389, 21.852], [-10.006, 6.392, 18.544], [-6.7, 4.48, 20.196], [-6.701, 6.386, 21.851], [-6.698, 6.387, 18.538], [-8.352, 7.342, 20.194], [-8.354, 9.248, 21.848], [-8.353, 9.247, 18.534], [-10.005, 10.201, 20.191], [-10.002, 12.107, 21.848], [-10.0, 12.111, 18.536], [-5.048, 7.337, 20.196], [-5.05, 9.244, 21.851], [-5.043, 9.24, 18.54], [-6.701, 10.198, 20.192], [-6.703, 12.105, 21.849], [-6.699, 12.104, 18.536], [-8.351, 13.062, 20.192], [-8.351, 14.968, 21.851], [-8.348, 14.974, 18.539], [-1.743, 7.338, 20.195], [-1.742, 9.245, 21.853], [-1.738, 9.249, 18.545], [-3.396, 10.197, 20.2], [-3.399, 12.107, 21.853], [-3.399, 12.104, 18.547], [-5.052, 13.06, 20.196], [-5.05, 14.968, 21.852], [-5.051, 14.968, 18.539], [-1.747, 13.064, 20.198], [-1.745, 14.972, 21.85], [-1.751, 14.971, 18.538], [-3.399, 15.922, 20.195], [-3.395, 17.829, 21.851], [-3.393, 17.829, 18.538], [-0.001, -0.008, 15.021], [-0.757, 3.077, 15.028], [-3.045, 0.884, 15.017], [-5.34, -1.311, 15.026], [-7.625, -3.523, 15.031], [-1.53, 6.162, 15.032], [-3.808, 3.965, 15.03], [-6.097, 1.766, 15.029], [-8.387, -0.438, 15.033], [-2.296, 9.246, 15.02], [-4.58, 7.048, 15.031], [-6.862, 4.839, 15.032], [-9.155, 2.638, 15.03], [-8.639, 4.401, 13.326], [-9.402, -3.961, 13.326], [-1.778, -0.439, 13.321], [-4.069, 8.806, 13.325], [-6.354, 6.604, 13.328], [-0.254, 4.844, 13.328], [-2.539, 2.644, 13.325], [-4.829, 0.443, 13.324], [-7.116, -1.759, 13.328], [-1.017, 7.924, 13.326], [-3.304, 5.725, 13.328], [-5.589, 3.524, 13.328], [-7.878, 1.322, 13.328], [-0.508, 9.681, 12.286], [-1.269, 1.321, 12.286], [-3.559, -0.88, 12.286], [-5.847, -3.081, 12.288], [-8.132, 6.161, 12.288], [-2.032, 4.403, 12.288], [-4.32, 2.202, 12.287], [-6.608, 0.0, 12.288], [-8.894, -2.201, 12.289], [-2.797, 7.482, 12.288], [-5.083, 5.282, 12.289], [-7.369, 3.08, 12.289], [-9.657, 0.879, 12.289], [0.001, 0.001, 11.014], [-0.762, 3.083, 11.014], [-3.05, 0.882, 11.013], [-5.338, -1.319, 11.014], [-7.624, -3.52, 11.015], [-1.525, 6.164, 11.015], [-3.812, 3.964, 11.015], [-6.099, 1.762, 11.015], [-8.386, -0.439, 11.015], [-2.288, 9.244, 11.014], [-4.575, 7.044, 11.015], [-6.861, 4.843, 11.015], [-9.148, 2.642, 11.015], [-8.64, 4.402, 9.742], [-9.403, -3.962, 9.742], [-1.779, -0.44, 9.742], [-4.066, 8.803, 9.742], [-6.353, 6.602, 9.742], [-0.254, 4.842, 9.742], [-2.541, 2.641, 9.742], [-4.828, 0.44, 9.742], [-7.116, -1.761, 9.742], [-1.016, 7.923, 9.742], [-3.304, 5.722, 9.742], [-5.591, 3.521, 9.742], [-7.878, 1.32, 9.742], [-0.508, 9.684, 8.698], [-1.271, 1.32, 8.698], [-3.558, -0.88, 8.698], [-5.845, -3.081, 8.698], [-8.132, 6.162, 8.698], [-2.033, 4.402, 8.698], [-4.32, 2.201, 8.698], [-6.607, 0.0, 8.698], [-8.894, -2.201, 8.698], [-2.795, 7.483, 8.698], [-5.083, 5.282, 8.698], [-7.37, 3.081, 8.698], [-9.657, 0.88, 8.698], [0.0, 0.0, 7.0], [-0.762, 3.081, 7.0], [-3.05, 0.88, 7.0], [-5.337, -1.32, 7.0], [-7.624, -3.521, 7.0], [-1.525, 6.162, 7.0], [-3.812, 3.962, 7.0], [-6.099, 1.761, 7.0], [-8.386, -0.44, 7.0], [-2.287, 9.243, 7.0], [-4.574, 7.043, 7.0], [-6.862, 4.842, 7.0], [-9.149, 2.641, 7.0]]}, "structure_after_dft": {"cell_A": [[0.0, 11.444, 0.0], [-9.911, -5.722, 0.0], [0.0, 0.0, 28.853]], "symbols": ["Mo", "Se", "Se", "Mo", "Se", "Se", "Mo", "Se", "Se", "Mo", "Se", "Se", "Mo", "Se", "Se", "Mo", "Se", "Se", "Mo", "Se", "Se", "Mo", "Se", "Se", "Mo", "Se", "Se", "Mo", "Se", "Se", "Mo", "Se", "Se", "Mo", "Se", "Se", "Cl", "Cl", "Cl", "Cl", "Cl", "Cl", "Cl", "Cl", "Cl", "Cl", "Cl", "Cl", "Cl", "Ti", "Ti", "Ti", "Ti", "Ti", "Ti", "Ti", "Ti", "Ti", "Ti", "Ti", "Ti", "Ti", "C", "C", "C", "C", "C", "C", "C", "C", "C", "C", "C", "C", "C", "Ti", "Ti", "Ti", "Ti", "Ti", "Ti", "Ti", "Ti", "Ti", "Ti", "Ti", "Ti", "Ti", "C", "C", "C", "C", "C", "C", "C", "C", "C", "C", "C", "C", "C", "Ti", "Ti", "Ti", "Ti", "Ti", "Ti", "Ti", "Ti", "Ti", "Ti", "Ti", "Ti", "Ti", "Cl", "Cl", "Cl", "Cl", "Cl", "Cl", "Cl", "Cl", "Cl", "Cl", "Cl", "Cl", "Cl"], "positions_A": [[-10.0, 4.483, 20.133], [-10.001, 6.391, 21.789], [-10.005, 6.393, 18.478], [-6.699, 4.482, 20.129], [-6.698, 6.388, 21.786], [-6.697, 6.389, 18.468], [-8.349, 7.344, 20.129], [-8.352, 9.25, 21.783], [-8.351, 9.248, 18.466], [-10.003, 10.203, 20.124], [-10.0, 12.108, 21.783], [-10.001, 12.111, 18.466], [-5.045, 7.338, 20.129], [-5.049, 9.245, 21.787], [-5.041, 9.242, 18.474], [-6.699, 10.2, 20.126], [-6.702, 12.107, 21.784], [-6.699, 12.106, 18.469], [-8.35, 13.064, 20.125], [-8.348, 14.97, 21.786], [-8.349, 14.977, 18.471], [-1.741, 7.339, 20.129], [-1.74, 9.246, 21.79], [-1.738, 9.25, 18.48], [-3.394, 10.199, 20.135], [-3.398, 12.109, 21.791], [-3.399, 12.105, 18.482], [-5.051, 13.062, 20.131], [-5.049, 14.97, 21.787], [-5.052, 14.968, 18.47], [-1.746, 13.065, 20.134], [-1.744, 14.974, 21.786], [-1.75, 14.97, 18.472], [-3.398, 15.923, 20.129], [-3.393, 17.83, 21.786], [-3.393, 17.829, 18.469], [-0.0, -0.009, 15.017], [-0.756, 3.077, 15.025], [-3.043, 0.883, 15.012], [-5.338, -1.312, 15.022], [-7.624, -3.524, 15.03], [-1.529, 6.163, 15.03], [-3.806, 3.964, 15.029], [-6.094, 1.766, 15.028], [-8.386, -0.439, 15.033], [-2.295, 9.245, 15.014], [-4.58, 7.047, 15.03], [-6.861, 4.838, 15.032], [-9.154, 2.637, 15.027], [-8.64, 4.399, 13.326], [-9.402, -3.963, 13.326], [-1.779, -0.441, 13.32], [-4.068, 8.804, 13.325], [-6.354, 6.602, 13.329], [-0.254, 4.842, 13.329], [-2.539, 2.642, 13.325], [-4.828, 0.442, 13.324], [-7.116, -1.76, 13.328], [-1.018, 7.922, 13.326], [-3.304, 5.723, 13.329], [-5.59, 3.522, 13.329], [-7.878, 1.32, 13.329], [-0.507, 9.682, 12.302], [-1.269, 1.321, 12.302], [-3.559, -0.88, 12.301], [-5.847, -3.081, 12.305], [-8.131, 6.161, 12.305], [-2.032, 4.404, 12.305], [-4.319, 2.203, 12.304], [-6.608, 0.0, 12.305], [-8.894, -2.2, 12.306], [-2.797, 7.483, 12.304], [-5.082, 5.282, 12.306], [-7.368, 3.08, 12.306], [-9.656, 0.88, 12.306], [0.001, -0.0, 11.037], [-0.762, 3.082, 11.038], [-3.05, 0.881, 11.036], [-5.338, -1.32, 11.037], [-7.624, -3.522, 11.038], [-1.525, 6.162, 11.038], [-3.812, 3.962, 11.038], [-6.099, 1.761, 11.038], [-8.386, -0.44, 11.039], [-2.288, 9.243, 11.036], [-4.575, 7.042, 11.038], [-6.861, 4.842, 11.038], [-9.148, 2.64, 11.038], [-8.64, 4.402, 9.77], [-9.403, -3.962, 9.77], [-1.779, -0.44, 9.77], [-4.066, 8.803, 9.77], [-6.353, 6.602, 9.77], [-0.254, 4.842, 9.77], [-2.541, 2.641, 9.77], [-4.828, 0.44, 9.77], [-7.116, -1.761, 9.77], [-1.016, 7.923, 9.77], [-3.304, 5.722, 9.77], [-5.591, 3.521, 9.77], [-7.878, 1.32, 9.77], [-0.508, 9.684, 8.748], [-1.271, 1.32, 8.748], [-3.558, -0.88, 8.748], [-5.845, -3.081, 8.748], [-8.132, 6.162, 8.748], [-2.033, 4.402, 8.748], [-4.32, 2.201, 8.748], [-6.607, 0.0, 8.748], [-8.894, -2.201, 8.748], [-2.795, 7.483, 8.748], [-5.083, 5.282, 8.748], [-7.37, 3.081, 8.748], [-9.657, 0.88, 8.748], [0.0, 0.0, 7.049], [-0.762, 3.081, 7.049], [-3.05, 0.88, 7.049], [-5.337, -1.32, 7.049], [-7.624, -3.521, 7.049], [-1.525, 6.162, 7.049], [-3.812, 3.962, 7.049], [-6.099, 1.761, 7.049], [-8.386, -0.44, 7.049], [-2.287, 9.243, 7.049], [-4.574, 7.043, 7.049], [-6.862, 4.842, 7.049], [-9.149, 2.641, 7.049]]}}], "run_times": ["starting structure from the learned potential PET-MAD (127 atoms): 36 s on 16 vCPUs (Intel Xeon).", "r²SCAN+rVV10 relaxation in our DFT code (127 atoms): 345 s on 60 vCPUs (AMD EPYC).", "r²SCAN+rVV10 single point in our DFT code (127 atoms): 182 s on 60 vCPUs (AMD EPYC).", "r²SCAN+rVV10 single points on the whole and its two parts in our DFT code (127 atoms): 151 s on 60 vCPUs (AMD EPYC)."]}